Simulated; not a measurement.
{"formula": "BaV6O11", "space_group": "Cmcm", "property": "a first look at the mean thermal expansion and, from orthorhombic up, each axis's", "method": {"name": "quasi-harmonic phonons in a learned potential, starting from the crystal as relaxed in r²SCAN+U (U = 1 eV on V)", "program": "the learned potential PET-OMat", "settings": {"potential": "PET-OMat"}, "run_in": "PET-OMat", "by_quantity": ["bulk modulus: PET-OMat, Reuss's bound at 300 K, on a structure that the potential relaxed and DFT didn't", "Grüneisen parameter: PET-OMat, quasi-harmonic to first order, on a structure that the potential relaxed and DFT didn't, at 300 K", "heat capacity: PET-OMat, quasi-harmonic to first order, at constant pressure, on a structure that the potential relaxed and DFT didn't, at 300 K", "linear thermal expansion: PET-OMat, quasi-harmonic to first order, on a structure that the potential relaxed and DFT didn't, at 300 K; a mean over directions"], "in_general": "The potential, not DFT, relaxes the crystal, whose phonons are calculated with it pulled and pushed. Grüneisen's relation gives the expansion, at the volume of 0 K. A potential's phonons can change erratically with strain. Which axis expands most is often wrong. The potential gives the forces and stresses. Our own scripts relax the crystal and take its compliance and force constants by finite differences, phonopy interpolates those, and the scripts sum over the modes.", "caveats": ["This first-order formula was chosen here over the full quasi-harmonic one because it matched measured expansions better, and this crystal may have been among those compared."]}, "caution": "Some of these results are doubtful; see the notes after them.", "structure": {"cell": {"a": 5.801, "b": 10.159, "c": 13.315}, "sites": [["Ba", "4c", 0, 0.1692, 0.25], ["V", "4a", 0, 0, 0], ["V", "4c", 0, 0.834, 0.25], ["V", "8d", 0.25, 0.25, 0], ["V", "8f", 0, 0.4965, 0.6469], ["O", "4c", 0, 0.6529, 0.25], ["O", "8f", 0, 0.1716, 0.5847], ["O", "8f", 0, 0.3262, 0.0765], ["O", "8g", 0.2212, 0.4279, 0.25], ["O", "16h", 0.2429, 0.0885, 0.0783]], "relaxed_in": "r²SCAN+U (U = 1 eV on V)", "starting_structure": "a calculated one from the Materials Project"}, "values": {"mean_linear_thermal_expansion_at_300_K_by_a_learned_potential_in_10⁻⁶/K": 5.5, "mean_linear_thermal_expansion_from_300_to_1000_K_by_a_learned_potential_in_10⁻⁶/K": null, "mean_Grüneisen_parameter_at_300_K_by_a_learned_potential": 0.92, "thermal_pressure_coefficient_at_300_K_by_a_learned_potential_in_MPa/K": 2.58, "Reuss_bulk_modulus_at_300_K_by_a_learned_potential_in_GPa": "153.9 (and 160.0 at 0 K without vibrations)", "heat_capacity_at_constant_pressure_at_300_K_by_a_learned_potential_in_J/(K·mol_of_atoms)": 19.6, "thermal_expansion_along_a_at_300_K_by_a_learned_potential_in_10⁻⁶/K": -5.8, "thermal_expansion_along_b_at_300_K_by_a_learned_potential_in_10⁻⁶/K": 4.3, "thermal_expansion_along_c_at_300_K_by_a_learned_potential_in_10⁻⁶/K": 18.0}, "notes_on_the_results": {"notes": ["Thermal expansion, quasi-harmonic to first order, in the learned potential PET-OMat, which learned PBE. The potential itself relaxed the crystal, to 11.53 Å³ per atom, and every value here is for that structure, which DFT didn't relax. The phonons are on a dense mesh, with the crystal pulled and pushed a little. The axes are those of its cell in Cmcm, with a = 6.00, b = 10.30 and c = 13.43 Å. The values along them are very unsure: the length of our pulls alone can part two equivalent directions by 10 × 10⁻⁶/K, as it did when hcp Zr was treated as orthorhombic. It leaves out electrons, spins, defects, melting and other changes of phase, and any anharmonicity beyond the modes' shift with strain. PET-OMat learned the oxides and fluorides of V with a Hubbard U. PET-OMat takes no spins as input, and learned mostly from parallel ones.", "At 300 K the mean linear coefficient is 5.5 × 10⁻⁶/K: −5.8 along a, 4.3 along b and 18.0 along c. The mean coefficient is 1.7 at 100 K, 4.2 at 200 K, 6.1 at 400 K, 6.4 at 500 K and 6.8 at 700 K. By 1000 K its length along an axis has changed by over 1.7%, beyond which this first-order theory isn't trusted. At face value, and if the crystal stays solid, it gives an average of 6.6 from 300 to 1000 K, which isn't counted as a result. The modes and the stiffness are kept as at 0 K, so a real crystal's coefficient usually rises further when hot.", "At 300 K the coefficient is the mean Grüneisen parameter, 0.92, times the heat capacity, 2.80 J/(K cm³), over three times the bulk modulus, 156.5 GPa by Reuss's bound, all at the volume that zero-point motion gives at 0 K. The first two multiply to the thermal pressure coefficient, by which the pressure rises at fixed volume: 2.58 MPa/K.", "The lowest third of the modes, at 173 cm⁻¹ on average and with 53% of their kinetic energy on V, have a Grüneisen parameter of 0.69, and add 1.6 × 10⁻⁶/K to the mean coefficient. For the middle third (345 cm⁻¹, 67% on O) those are 1.09 and 2.2, and for the highest (522 cm⁻¹, 86% on O) 1.06 and 1.6.", "If the cell were held, the thermal pressure would grow by 0.57 along a, 2.19 along b and 4.12 along c, in MPa/K. The compliances that turn that into strain, at the volume of 0 K, are S₁₁ = 4.97, S₂₂ = 4.69, S₃₃ = 5.14, S₁₂ = −1.97, S₁₃ = −1.05 and S₂₃ = −1.18 per TPa.", "Zero-point motion changes the static crystal's volume by +0.55%, and warming to 300 K by a further +0.25%. That takes the bulk modulus from the static crystal's 160.0 GPa to 153.9. The heat capacity at 300 K is 19.5 J/(K·mol of atoms) at constant volume, and 19.6 at constant pressure."], "on_the_method": {"caveats": ["The phonons are on a dense mesh, with the crystal pulled and pushed a little. The axes are those of its cell in Cmcm, with a = 6.00, b = 10.30 and c = 13.43 Å. The values along them are very unsure: the length of our pulls alone can part two equivalent directions by 10 × 10⁻⁶/K, as it did when hcp Zr was treated as orthorhombic. It leaves out electrons, spins, defects, melting and other changes of phase, and any anharmonicity beyond the modes' shift with strain."]}}, "run_times": {"this_calculation": ["The learned potential PET-OMat, relaxation (36 atoms): 13 s on 4 vCPUs (AMD EPYC).", "The learned potential PET-OMat, relaxation, and quasi-harmonic phonons in supercells (36-atom unit cell): 3.6 min on 16 vCPUs (Intel Xeon).", "Together these used 59 vCPU-minutes."]}}